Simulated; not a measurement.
{"formula": "La2ZnIrO6", "space_group": "R-3", "property": "band gap and magnetic moments under pressure", "method": {"name": "r²SCAN, from cells of slightly less and more volume with the shape and atoms relaxed, at 0 K", "program": "dft", "known_error": "In our tests of r²SCAN on nine mostly stiff crystals without moments, the gap's dE/d ln V was on average 1.0 eV from the measured one and its dE/dP 7 meV per GPa, though a soft crystal's error per GPa can be many times that, and those tests say nothing of a magnet's slopes."}, "notes": ["The slopes leave out spin–orbit coupling, which can change them.", "The remaining notes are on the crystal's structure and ground state.", "The magnetic orders were compared without spin–orbit coupling, which is strong on Ir, and can change which is lowest.", "r²SCAN can choose the wrong magnetic order, or give one to a crystal that really has none."], "caution": "Some of these results are doubtful; see the notes after them.", "structure": {"cell": {"a": 5.717, "c": 13.228}, "sites": [["La", "6c", 0, 0, 0.2511], ["Zn", "3a", 0, 0, 0], ["Ir", "3b", 0, 0, 0.5], ["O", "18f", 0.0047, 0.4197, 0.2487]], "relaxed_in": "r²SCAN", "starting_structure": "a calculated one from the Alexandria database"}, "values": {"gap_slope_with_pressure_meV_per_GPa": -5.3, "gap_slope_with_log_volume_eV": 0.9, "least_direct_gap_slope_with_log_volume_eV": 0.53, "log_moment_slope_with_log_volume": 0.1, "hydrostatic_bulk_modulus_GPa": 171}, "ground_state": {"method": "r²SCAN", "program": "dft", "energy_above_hull_meV_per_atom": 25, "band_gap_eV": 0.08, "band_gap_with_spin_orbit_eV": 0.09, "magnetic_order": "ferromagnetic", "kind_of_order_is_decided_in_this_method": false}, "notes_on_the_results": {"notes": ["With 1% less and more volume (steps of 0.01 in ln V), and the shape and atoms relaxed, in the same magnetic order, the pressure changes by +1.75 and −1.66 GPa, which is a bulk modulus of 171 GPa. Each 1% of volume changes a by 0.27% and c by 0.47%.", "The r²SCAN gap changes by −9 meV when squeezed and by +9 meV when stretched, so dE/d ln V is 0.90 eV and dE/dP is −5.3 meV per GPa.", "The least direct gap changes by −5 meV when squeezed and by +5 meV when stretched, so its dE/d ln V is 0.53 eV and its dE/dP is −3.1 meV per GPa.", "The integral of the spin density's size, which is 0.11 μB per atom, changes by −0.10% when squeezed and by +0.10% when stretched, so d ln m/d ln V is 0.10. The net moment doesn't change.", "A slope of under 1 eV in the volume is within the method's error, so even its sign is unsure.", "The remaining notes are on the crystal's structure and ground state.", "Another structure of this formula, one from the Materials Project in space group P2_1/c, lies 13 meV per atom below the crystal.", "The magnetic order is undecided, since the lowest states are too close to rank with confidence.", "A distortion to a lower symmetry strains the crystal by up to 0.9% and shifts atoms by up to 0.04 Å, which is averaged out in the structure that is given.", "Without a U, the gap in r²SCAN of a compound with moments on an open d shell can be several times too narrow."]}, "run_times": {"this_property": ["r²SCAN relaxation in a fixed cell, 9 runs (10 atoms, 9×9×9 k-mesh, spin-polarised): from 30 s (1 step) to 4.0 min (5 steps) on 16 vCPUs, summing to 17 min.", "r²SCAN single point with band energies, 3 runs (10 atoms, 9×9×9 k-mesh, bands at 875 k-points, spin-polarised): 46 to 60 s each on 16 vCPUs (Intel Xeon), summing to 2.7 min.", "Together these used 5.2 vCPU-hours."]}}